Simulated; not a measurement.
{"formula": "Cr2Fe3Al3", "space_group": "Immm", "property": "magnetic moments under pressure", "method": {"name": "r²SCAN, from cells of slightly less and more volume with the shape and atoms relaxed, at 0 K", "program": "dft", "known_error": "In our tests of r²SCAN on three strongly magnetic metals, the net moment's fall with pressure was within 12% of the measured one in two of them, but three times too small in YFe₂, and in 29 crystals whose d ln m/d ln V was 1 or more, another meta-GGA found no magnetic order in half, and typically differed by a factor of two in the rest."}, "notes": ["The remaining notes are on the crystal's structure and ground state.", "r²SCAN puts the magnetic metals Cr, Fe and Co too low in energy beside many of their compounds, so one that has been made can seem unstable, most of all where that element is among its competing phases.", "r²SCAN can give a metal moments that are too large, or that the real one lacks, and can choose the wrong order."], "caution": "Some of these results are doubtful; see the notes after them.", "values": {"log_moment_slope_with_log_volume": 3.25, "hydrostatic_bulk_modulus_GPa": 94.4}, "structure": {"cell": {"a": 2.882, "b": 4.065, "c": 16.775}, "sites": [["Cr", "4i", 0, 0, 0.2544], ["Fe", "2a", 0, 0, 0], ["Fe", "4j", 0.5, 0, 0.373], ["Al", "2c", 0.5, 0.5, 0], ["Al", "4j", 0.5, 0, 0.1217]], "relaxed_in": "r²SCAN", "starting_structure": "a calculated one from the Alexandria database"}, "ground_state": {"method": "r²SCAN", "program": "dft", "energy_above_hull_meV_per_atom": 144, "magnetic_order": "antiferromagnetic"}, "notes_on_the_results": {"notes": ["With 2% less and more volume (steps of 0.02 in ln V), and the shape and atoms relaxed, in the same magnetic order, the pressure changes by +2.01 and −1.76 GPa, which is a bulk modulus of 94.4 GPa. Each 1% of volume changes a by 0.33%, b by 0.30% and c by 0.37%.", "The integral of the spin density's size, which is 1.33 μB per atom, changes by −6.60% when squeezed and by +6.39% when stretched, so d ln m/d ln V is 3.25.", "Its elastic constants didn't settle whether the structure is mechanically stable, and these results are for it with its symmetry kept."]}, "run_times": {"this_property": ["r²SCAN relaxation in a fixed cell, 8 runs (16 atoms, 432 k-points, spin-polarised): from 27 s to 48 s (both of those: 4 steps) on 16 vCPUs (AMD EPYC), summing to 4.8 min."]}}